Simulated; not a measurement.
{"formula": "MnGeAsO", "space_group": "P4/nmm", "property": "optical response and colour of a metal", "method": {"name": "r²SCAN+rVV10", "program": "dft", "known_error": "In our tests on 21 metals, its reflectance near 633 nm missed the measured one by 4 percentage points in the median, but by 19 to 28 in copper, TiN and AuAl₂, and in an earlier test by 38 in VN."}, "notes": ["The spectrum is that of independent particles, without local fields or spin–orbit coupling. The free electrons' damping isn't calculated, but taken as 0.1 eV. The transitions between bands are smeared by 0.1 eV, and their lifetimes, which would smooth peaks and dips, are left out.", "A reflectance is a flat surface's at normal incidence, and the colour is that of its mirror reflection in daylight. They and ε are means over polarisations. The film is free-standing and has that mean ε, and the sunlight is AM1.5G. The sphere is far smaller than the wavelength, and a value for a range is a mean over photon energy.", "These are the figures of the magnetic order that is given, and can change much with that order. The plasma energy and colour can be far off if the moments are false. Local fields would change ε most for light polarised perpendicular to its layers.", "The lowest plasmon is taken as the first energy at which ε₁ rises through zero with an ε₂ under 2, or under 5 if that zero is sharp. The strongest peak of energy loss can lie far higher. Over 8 eV ε₁ often grazes zero, so the plasmon can be many eV wide, and another zero could have counted. Its energy hasn't been tested against measurement.", "The remaining notes are on the crystal's structure and ground state.", "r²SCAN+rVV10 can give a metal moments that are too large, or that the real one lacks, and can choose the wrong order."], "caution": "The crystal's structure or ground state is in some doubt; see the notes after the results.", "values": {"unscreened_plasma_energy_of_free_electrons_eV": 2.89, "least_unscreened_plasma_energy_over_polarisations_eV": 0.69, "polarisation_of_plasmon_and_onset": "across c", "lowest_plasmon_eV": 16.29, "interband_onset_eV": null, "reflectance_percent": {"450 nm": 34, "550 nm": 34, "633 nm": 32, "650 nm": 32}, "permittivity_at_633_nm": {"ε1": 6.6, "ε2": 8.1}, "interband_ε2": {"0.5 eV": 20, "0.75 eV": 20, "1 eV": 7.9, "1.25 eV": 5.5, "1.5 eV": 4.9, "2 eV": 7.9, "3 eV": 9.5, "5 eV": 7.6}, "colour_CIELAB": {"L*": 64, "a*": 0, "b*": -2, "C*": 2}, "sunlight_absorbed_by_an_opaque_piece_percent": 63, "daylight_through_a_10_nm_film_percent": 47, "width_of_hyperbolic_range_eV": 0.02, "absorption_of_a_small_sphere_in_water_um2_per_um3": {"400 to 700 nm": 12, "700 to 1350 nm": 9.8}, "mean_interband_ε2_from_800_to_2500_nm": 11}, "structure": {"origin_choice": 2, "cell": {"a": 3.622, "c": 10.066}, "sites": [["Mn", "2a", 0.75, 0.25, 0], ["Ge", "2c", 0.25, 0.25, 0.3981], ["As", "2c", 0.25, 0.25, 0.8354], ["O", "2b", 0.75, 0.25, 0.5]], "relaxed_in": "r²SCAN+rVV10", "starting_structure": "a calculated one from the Open Quantum Materials Database"}, "ground_state": {"method": "r²SCAN+rVV10", "program": "dft", "energy_above_hull_meV_per_atom": 471, "magnetic_order": "antiferromagnetic"}, "notes_on_the_results": {"notes": ["The free electrons' plasma energy is 2.89 eV (3.5 across c and 0.7 along c). The plasmon is given for light polarised across c, where the crystal conducts best. That polarisation's ε₁ first rises through zero at 1.22 eV, but with an ε₂ of 6.3 that is too damped to count as a plasmon. The lowest zero that is sharp, or has little loss, is the plasmon at 16.29 eV.", "Up to 8 eV, the mean ε₂ of the transitions between bands has a local peak of 11 at 3.4 eV. For light polarised across c, the ε₂ of the transitions between bands is already over 1 at 0.3 eV, the lowest energy that is looked at, so no onset is given. A clear window, in which it stays under 1 just above the plasmon, is looked for only where the plasmon lies under 5 eV.", "At 633 nm, by axis, ε is 6.6 + 11i across c and 6.8 + 2.5i along c. Depending on the polarisation, it reflects 38% across c and 22% along c, a contrast of 16 points.", "Between 0.5 and 5 eV, a small sphere of it in water absorbs with its most prominent peak at 1.19 eV, where its cross-section for each volume is 15 μm² per μm³ and ε is −0.80 + 6.7i for the polarisation that absorbs most. By 5 eV that cross-section has risen further, to 48. The sphere's plasmon needs ε₁ near −3.5 and a small ε₂.", "From 5.38 eV to 6.47 eV, ε₁ is negative for one polarisation and positive for another, and that is the widest of several such stretches. But to count as hyperbolic it has to be larger in size than ε₂ in both, and no such range is 0.05 eV wide. Within that stretch it comes nearest at 6.04 eV, where ε is 1.6 + 5.6i across c and −1.9 + 6.5i along c.", "The remaining notes are on the crystal's structure and ground state.", "The crystal's relaxation moved far from the starting structure.", "Another structure of this formula, one from OQMD in space group P4/nmm too but with its atoms arranged differently, lies 130 meV per atom below the crystal."]}, "run_times": {"this_property": ["r²SCAN+rVV10 single point with independent-particle optics (8 atoms, 726 k-points, 50 empty bands, spin-polarised): 9.5 min on 16 vCPUs (AMD EPYC)."]}}